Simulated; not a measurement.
{"title": "SH* → S* + H*, at two bonded surface atoms (In–SH and P–H) on InP(110)", "sort": "decomposition of an adsorbed fragment", "process": "epitaxy on InP from the vapour, or its doping, pretreatment or contamination", "equation": "SH* → S* + H*", "surface": "InP(110): unreconstructed, and the face of cleavage rather than the usual one of growth. It is clean but for the reacting site. The site is two bonded surface atoms (In and P), of which the first bears SH and the second H. In the equation, * marks a group on the surface.", "series": [{"series": "decomposition of an adsorbed fragment, as the reaction changes (crystal: InP; face: (110); cover of the other sites: none; site: two bonded surface atoms; other atom's group: H)", "what_changes": "the reaction", "here": "SH* → S* + H*, at two bonded surface atoms (In–SH and P–H)"}, {"series": "decomposition of an adsorbed fragment, as the crystal changes (reaction: SH* → S* + H*; face: (110); cover of the other sites: none; site: two bonded surface atoms; other atom's group: H)", "what_changes": "the crystal", "here": "InP, at two bonded surface atoms (In–SH and P–H)"}], "method": {"slab": "The slab has 5 atomic layers, and was built at the bulk's r²SCAN+rVV10 lattice constants. Its lowest layer is held, as is the underside's ending of H. The top's reconstruction and cover were chosen, and weren't tested against others. For this record DFT relaxed all but the 24 held atoms of the slab's 75 (In₃₀P₃₀H₁₄S), in a periodic cell of 12.49 by 11.77 Å at 90° (1.47 nm²) that is 25 Å high.", "dft": "Plane-wave PAW DFT in our DFT code, with a cutoff of 510 eV (around which the plane waves fade out), a 2×2 mesh of k-points shifted from Γ by 0.5 and 0.5 of a step, Gaussian smearing of 0.02 eV and a dipole correction. Structures were converged on r²SCAN+rVV10's own forces, to 0.03 eV/Å unless a doubt says otherwise, by our optimiser, in which a learned potential only chooses the next point. Each energy is then a single point with a search for lower electronic states, magnetic ones included. The values in HSE06-D3(BJ), rev-vdW-DF2, RPBE and ωB97M-V are such single points on r²SCAN+rVV10's structures, and not those methods' own minima or saddles. RPBE has no dispersion term, so can put a state that dispersion binds, as it does a large adsorbed molecule, far too high.", "search": "Paths were searched with the potential PET-MAD (PET-MAD-S 1.6, learned from r²SCAN without spin), with D3(BJ) added. From 15 choices of reacting atoms it relaxed 97 poses with the bonds half made, tried to climb from 16 of them to saddles, and drove the bonds from 10 other starts, and found 22 paths, repeats included. The choices were of these sorts: the group's H moves to a surface P atom that is bonded to its site, and its S atom bonds to a surface P atom that is bonded to its site; the group's H moves to a surface P atom that is bonded to its site, and its S atom bonds to a surface In atom that is two bonds from its site; the group's H moves to a surface P atom that is three or more bonds from its site, and its S atom bonds to a surface P atom that is bonded to its site; the group's H moves to a surface P atom that is three or more bonds from its site, and its S atom bonds to a surface In atom that is two bonds from its site; the group's H moves to a surface In atom that is two bonds from its site, and its S atom bonds to a surface P atom that is bonded to its site. 2 of the lowest paths were then tried in DFT. The record gives one that runs downhill from the gas if there is one, and otherwise the lowest, preferring those without side reactions. Each saddle has a negative curvature in DFT, and was followed down on both sides. A lower path, or another reaction altogether, may exist.", "zero_point_terms": "They are harmonic, from the vibrations of 12 atoms at and around the reacting bonds, with all the others held. Each is for r²SCAN+rVV10's own states, and needn't suit a method whose value is between others.", "warnings": "The optimiser's points go through the program's interface for dynamics, which can warn of a trajectory's energy whenever the search jumps to an unrelated structure. A real change of electronic state at a given structure shows against its single point, and is then listed as a doubt."}, "known_errors": ["This sort of step missed our check against measurements. Against a barrier that we estimated from the measured lifetime of SiH₃ on Si(001) and an assumed prefactor, with zero-point terms added and the lowest of our mechanisms, r²SCAN+rVV10 was 0.34 eV too low (36% of its size). On the same structures the error was 0.34 eV (37%) in HSE06-D3(BJ), 0.53 eV (56%) in rev-vdW-DF2, 0.40 eV (43%) in RPBE.", "In 94 random steps of this kind, a second search with two to four times the tries found a path more than 0.1 eV lower, or one with no barrier, in 6, where barriers averaged 1.0 eV. Six slower ones hadn't ended, and neither search can find a mechanism that wasn't among its routes.", "On our structures, mostly of non-metals, VASP's single points repeated 133 of r²SCAN+rVV10's barriers to 0.008 eV on average (1% of their mean size), and 159 reaction energies to 0.012 eV (1%). A finer k-mesh moved such values by under 0.01 eV on average (under 1%), and by 0.17 eV at most.", "Energies are electronic ones, extrapolated to no smearing, with no zero-point, thermal or entropy terms and no spin–orbit coupling. They hold for this slab and coverage, and the slab's size wasn't varied for this case."], "reacting_bonds": {"site_and_mechanism": "the group's H moves to a surface P atom that is three or more bonds from its site, and its S atom bonds to a surface In atom that is two bonds from its site", "bonds_to_form": ["H75–P10", "S74–In7"], "bonds_to_break": ["S74–H75"]}, "outcome": "Two saddles were found on the path.", "values": [{"quantity": "barrier", "definition": "The energy of saddle 2 less that of the path's start. It's the path's largest rise from a minimum to a later saddle.", "eV": {"r²SCAN+rVV10": 0.56, "HSE06-D3(BJ)": 0.65, "rev-vdW-DF2": 0.5, "RPBE": 0.61, "ωB97M-V": 0.93}, "agreement": "The slab's 4 methods with dispersion span 0.43 eV, or 77% of r²SCAN+rVV10's value.", "zero_point_term_to_add_eV": {"r²SCAN+rVV10": -0.07}}, {"quantity": "reverse barrier", "definition": "The energy of saddle 1 less that of intermediate 1. It's the largest such rise on the way back from the path's end. In HSE06-D3(BJ), RPBE and ωB97M-V, another of the path's saddles or minima gives a larger value, which is the one given.", "eV": {"r²SCAN+rVV10": 0.06, "HSE06-D3(BJ)": 0.09, "rev-vdW-DF2": 0.07, "RPBE": 0.05, "ωB97M-V": 0.25}, "agreement": "The slab's 4 methods with dispersion span 0.19 eV.", "zero_point_term_to_add_eV": {"r²SCAN+rVV10": -0.01}}, {"quantity": "reaction energy", "definition": "The energy of the path's end less that of the surface before the step. It's negative where the step releases energy. The product is the minimum in which this path ends, and may not be the lowest.", "eV": {"r²SCAN+rVV10": 0.48, "HSE06-D3(BJ)": 0.52, "rev-vdW-DF2": 0.42, "RPBE": 0.54, "ωB97M-V": 0.66}, "agreement": "The slab's 4 methods with dispersion agree on the sign, and span 0.24 eV, or 50% of r²SCAN+rVV10's value. RPBE, without dispersion, has the same sign as r²SCAN+rVV10.", "zero_point_term_to_add_eV": {"r²SCAN+rVV10": 0.0}}, {"quantity": "reaction energy to the lowest product found", "definition": "The same equation's energy, to the lowest product of a separate search over sites and conformers, which a learned potential proposed and DFT relaxed. No path to that product was calculated. This case's series take this value. Its route or site, before it relaxed: the group's H moves to a surface P atom that is bonded to its site, and its S atom bonds to a surface In atom that is two bonds from its site. In it P5 is bonded to H75, In9, In17 and In8; In7 is bonded to S74, P4, P19 and P6; S74 is bonded to In8 and In7; H75 is bonded to P5.", "eV": {"r²SCAN+rVV10": 0.4, "HSE06-D3(BJ)": 0.43, "rev-vdW-DF2": 0.36, "RPBE": 0.47, "ωB97M-V": 0.52}, "agreement": "The slab's 4 methods with dispersion agree on the sign, and span 0.16 eV, or 40% of r²SCAN+rVV10's value. RPBE, without dispersion, has the same sign as r²SCAN+rVV10."}], "rate_constants": {"about": "log₁₀ of rates in s⁻¹ over one saddle at one site, by harmonic transition-state theory. Each takes its method's energies, and r²SCAN+rVV10's quantum vibrations of the atoms that the zero-point terms cover, with those under 50 cm⁻¹ raised to that. The spread is that of the methods with dispersion. It isn't the whole error, since tunnelling, other paths, anharmonic motion and the other atoms' entropy are left out. None is given where a barrier is too low for the theory, or from a molecule that the method binds by under 3kT. They haven't been checked against measurements, and aren't rates of growth or etching.", "tables": [{"of": "From the path's start over saddle 2.", "rates": [{"celsius": 400, "log10_per_second": {"r²SCAN+rVV10": 8.0, "HSE06-D3(BJ)": 7.4, "rev-vdW-DF2": 8.5, "RPBE": 7.7, "ωB97M-V": 5.2}, "spread_in_decades": 3.3}, {"celsius": 550, "log10_per_second": {"r²SCAN+rVV10": 8.7, "HSE06-D3(BJ)": 8.1, "rev-vdW-DF2": 9.1, "RPBE": 8.4, "ωB97M-V": 6.4}, "spread_in_decades": 2.7}, {"celsius": 700, "log10_per_second": {"r²SCAN+rVV10": 9.1, "HSE06-D3(BJ)": 8.7, "rev-vdW-DF2": 9.5, "RPBE": 8.9, "ωB97M-V": 7.2}, "spread_in_decades": 2.3}]}, {"of": "Backwards from intermediate 1 over saddle 1. In HSE06-D3(BJ) and ωB97M-V another saddle or minimum gives a larger rise, so there the step is probably slower.", "rates": [{"celsius": 400, "log10_per_second": {"r²SCAN+rVV10": 12.2, "HSE06-D3(BJ)": null, "rev-vdW-DF2": 12.2, "RPBE": null, "ωB97M-V": null}}, {"celsius": 550, "log10_per_second": {"r²SCAN+rVV10": 12.3, "HSE06-D3(BJ)": null, "rev-vdW-DF2": 12.3, "RPBE": null, "ωB97M-V": null}}, {"celsius": 700, "log10_per_second": {"r²SCAN+rVV10": 12.3, "HSE06-D3(BJ)": 12.4, "rev-vdW-DF2": 12.3, "RPBE": null, "ωB97M-V": null}}]}]}, "states": {"about": "All of these are r²SCAN+rVV10's, unless a key names another method. An atom's number is its place in the cell, and a bonded neighbour is any atom within about 1.3 times the sum of the covalent radii, which at a saddle can be a mere contact. Energies count from the surface before the step, with any arriving gas far away. An imaginary wavenumber is from DFT's curvature along a direction that the optimiser's model gave, so its size is a lower limit. Stiff vibrations are the harmonic ones above 1300 cm⁻¹, of the atoms around the reacting bonds alone. A slab's gap and edges are those of the whole thin slab at its k-points, surface states and underside included, so they aren't the material's own. Those points omit Γ, so they can overstate even the slab's gap, and serve only to compare states. The dipole is the whole cell's, and is positive where its positive end is on top.", "in_order": [{"state": "the surface before the step", "is": "a minimum", "energy_eV": 0.0, "lengths_Å": {"H75–P10": 5.18, "S74–In7": 5.21, "S74–H75": 1.34}, "stiff_vibrations_per_cm": [2398, 2673], "bonded_neighbours_Å": {"In7": "P6 2.47, P19 2.49, P4 2.53", "P10": "In1 2.50, In2 2.51, In22 2.57", "S74": "H75 1.34, In8 2.44", "H75": "S74 1.34"}, "bader_charges_e": {"In7": 0.89, "P10": -0.79, "S74": -0.44, "H75": -0.04}, "gap_eV": {"r²SCAN+rVV10": 1.99, "HSE06-D3(BJ)": 2.43}, "band_edges_from_the_vacuum_eV": {"r²SCAN+rVV10": {"highest_filled": -5.68, "lowest_empty": -3.7}, "HSE06-D3(BJ)": {"highest_filled": -5.93, "lowest_empty": -3.5}}, "dipole_e_Å": -0.11}, {"state": "the path's start", "is": "a minimum", "energy_eV": -0.03, "lengths_Å": {"H75–P10": 2.75, "S74–In7": 5.3, "S74–H75": 1.35}, "stiff_vibrations_per_cm": [2397, 2601], "bonded_neighbours_Å": {"In7": "P6 2.47, P19 2.49, P4 2.53", "P10": "In1 2.50, In2 2.51, In22 2.57", "S74": "H75 1.35, In8 2.43", "H75": "S74 1.35"}, "bader_charges_e": {"In7": 0.89, "P10": -0.83, "S74": -0.47, "H75": -0.02}, "gap_eV": {"r²SCAN+rVV10": 1.99, "HSE06-D3(BJ)": 2.45}, "dipole_e_Å": -0.24}, {"state": "saddle 1", "is": "a saddle", "energy_eV": 0.25, "lengths_Å": {"H75–P10": 2.49, "S74–In7": 3.35, "S74–H75": 1.35}, "angles_deg": {"S74–H75–P10": 153, "H75–S74–In7": 107}, "imaginary_wavenumber_per_cm": 59, "stiff_vibrations_per_cm": [2402, 2511], "bonded_neighbours_Å": {"In7": "P19 2.52, P4 2.53, P6 2.53", "P10": "In2 2.50, In1 2.50, In22 2.57", "S74": "H75 1.35, In8 2.53", "H75": "S74 1.35"}, "bader_charges_e": {"In7": 0.95, "P10": -0.83, "S74": -0.53, "H75": 0.03}, "gap_eV": {"r²SCAN+rVV10": 2.01, "HSE06-D3(BJ)": 2.43}, "dipole_e_Å": -0.12}, {"state": "intermediate 1", "is": "a minimum", "energy_eV": 0.19, "lengths_Å": {"H75–P10": 2.34, "S74–In7": 2.72, "S74–H75": 1.37}, "stiff_vibrations_per_cm": [2307, 2399], "bonded_neighbours_Å": {"In7": "P19 2.54, P4 2.56, P6 2.58, S74 2.72", "P10": "In1 2.50, In2 2.50, In22 2.58", "S74": "H75 1.37, In7 2.72, In8 2.73", "H75": "S74 1.37"}, "bader_charges_e": {"In7": 1.01, "P10": -0.85, "S74": -0.57, "H75": 0.07}, "gap_eV": {"r²SCAN+rVV10": 2.04, "HSE06-D3(BJ)": 2.46}, "dipole_e_Å": -0.03}, {"state": "saddle 2", "is": "a saddle", "energy_eV": 0.53, "lengths_Å": {"H75–P10": 1.58, "S74–In7": 2.6, "S74–H75": 1.88}, "angles_deg": {"S74–H75–P10": 168, "H75–S74–In7": 105}, "imaginary_wavenumber_per_cm": 266, "stiff_vibrations_per_cm": [2408], "bonded_neighbours_Å": {"In7": "P4 2.56, P19 2.57, P6 2.62, S74 2.60", "P10": "H75 1.58, In2 2.53, In1 2.53, In22 2.60", "S74": "In8 2.60, In7 2.60", "H75": "P10 1.58"}, "bader_charges_e": {"In7": 1.03, "P10": -0.69, "S74": -0.85, "H75": 0.07}, "gap_eV": {"r²SCAN+rVV10": 1.92, "HSE06-D3(BJ)": 2.35}, "dipole_e_Å": -0.09}, {"state": "the path's end", "is": "a minimum", "energy_eV": 0.48, "lengths_Å": {"H75–P10": 1.43, "S74–In7": 2.55, "S74–H75": 2.47}, "stiff_vibrations_per_cm": [2196, 2406], "bonded_neighbours_Å": {"In7": "S74 2.55, P4 2.56, P19 2.59, P6 2.63", "P10": "H75 1.43, In2 2.54, In1 2.54, In22 2.61", "S74": "In8 2.54, In7 2.55", "H75": "P10 1.43"}, "bader_charges_e": {"In7": 1.04, "P10": -0.24, "S74": -0.91, "H75": -0.37}, "gap_eV": {"r²SCAN+rVV10": 1.82, "HSE06-D3(BJ)": 2.29}, "dipole_e_Å": -0.13}]}, "structures": {"about": "Positions in Å of the reacting groups and the atoms that hold them, with the vacuum along +z. The slab is periodic in its plane, so two bonded atoms may be printed a cell apart. The minima and saddles are r²SCAN+rVV10's.", "the path's start": "In1 -0.01 11.26 15.31; In2 4.19 11.26 15.33; P4 2.12 4.44 15.59; P6 -2.10 4.11 16.00; In7 -0.17 5.47 15.30; In8 4.40 5.80 15.82; P10 2.08 10.05 15.97; P19 0.00 7.31 13.63; In22 2.13 8.74 13.76; S74 4.18 7.09 17.87; H75 3.36 8.01 17.31", "saddle 1": "In1 -0.03 11.28 15.30; In2 4.20 11.30 15.30; P4 2.12 4.13 15.40; P6 -2.04 4.21 16.05; In7 0.04 5.56 15.50; In8 4.12 5.74 15.74; P10 2.09 10.13 15.94; P19 0.03 7.30 13.68; In22 2.11 8.78 13.74; S74 2.51 6.72 17.44; H75 2.65 8.04 17.17", "saddle 2": "In1 -0.15 11.26 15.30; In2 4.31 11.25 15.30; P4 2.08 4.09 15.42; P6 -1.95 4.36 16.10; In7 0.22 5.81 15.76; In8 3.95 5.81 15.76; P10 2.08 10.14 15.73; P19 0.02 7.27 13.66; In22 2.08 8.74 13.54; S74 2.08 7.00 17.12; H75 2.08 8.78 16.52", "the path's end": "In1 -0.23 11.34 15.28; In2 4.39 11.34 15.28; P4 2.08 4.04 15.41; P6 -1.94 4.35 16.10; In7 0.25 5.78 15.83; In8 3.91 5.78 15.83; P10 2.08 10.33 15.60; P19 0.02 7.25 13.70; In22 2.08 8.70 13.56; S74 2.08 6.90 17.18; H75 2.08 9.30 16.59"}, "run_times": ["relaxations with the learned potential PET-MAD and D3(BJ) (75 atoms): 37 s on 8 vCPUs (Intel Xeon).", "search for the step's paths with the learned potential PET-MAD and D3(BJ) (75 atoms): 1,703 s on 16 vCPUs (Intel Xeon).", "r²SCAN+rVV10 relaxation in our DFT code, with the learned potential PET-MAD choosing the steps, 4 runs (75 atoms): 35 to 96 s each on 16 vCPUs (AMD EPYC, Intel Xeon).", "r²SCAN+rVV10 single point in our DFT code, with a search for lower electronic states, 9 runs (75 atoms): 74 to 312 s each on 16 vCPUs (AMD EPYC, Intel Xeon).", "r²SCAN+rVV10 search for saddles and their ends in our DFT code, with the learned potential PET-MAD choosing the steps (75 atoms): 1,240 s on 16 vCPUs (AMD EPYC).", "rev-vdW-DF2 single point in our DFT code, with a search for lower electronic states, 3 runs (75 atoms): 52 to 60 s each on 16 vCPUs (AMD EPYC).", "RPBE single point in our DFT code, with a search for lower electronic states, 3 runs (75 atoms): 72 to 100 s each on 16 vCPUs (Intel Xeon, Intel Xeon 6975P-C).", "HSE06-D3(BJ) single point in our DFT code, with a search for lower electronic states, 3 runs (75 atoms): 19 to 25 s each on one H100.", "ωB97M-V single point in our DFT code, with a search for lower electronic states, 3 runs (75 atoms): 52 to 56 s each on one H100.", "rev-vdW-DF2 single points on 4 structures in our DFT code, with a search for lower electronic states (75 atoms): 219 s on 16 vCPUs (AMD EPYC).", "RPBE single points on 4 structures in our DFT code, with a search for lower electronic states (75 atoms): 208 s on 16 vCPUs (AMD EPYC).", "HSE06-D3(BJ) single points on 4 structures in our DFT code, with a search for lower electronic states (75 atoms): 74 s on one H100.", "ωB97M-V single points on 4 structures in our DFT code, with a search for lower electronic states (75 atoms): 209 s on one H100.", "r²SCAN+rVV10 force constants by finite differences in our DFT code, 6 runs (75 atoms): 758 to 2,307 s each on 16 vCPUs (AMD EPYC, Intel Xeon).", "search for the lowest product with the learned potential PET-MAD and D3(BJ) (75 atoms): 203 s on 16 vCPUs (AMD EPYC)."]}